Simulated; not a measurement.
{"title": "First ligand exchange, on hydroxylated monoclinic ZrO₂(-111), with 4.5 bridging OH per nm²: Hf(NMe₂)₄ binds at O–H and loses NMe₂ as HNMe₂", "sort": "first ligand exchange", "process": "Steps of this sort occur in a precursor's half-cycle of atomic layer deposition. These molecules and this surface are one of many combinations that were calculated for comparison, and need not be a working process.", "equation": "O–H* + Hf(NMe₂)₄ → O–Hf(NMe₂)₃* + HNMe₂", "notation": "A star marks what is bound to the surface. NMe₂ is dimethylamido.", "surface": "hydroxylated monoclinic ZrO₂(-111), with 4.5 bridging OH per nm²", "molecules": ["Hf(NMe₂)₄, tetrakis(dimethylamido)hafnium (TDMAH)", "HNMe₂, dimethylamine"], "series": [{"series": "on several surfaces: Hf(NMe₂)₄ binds at X–H and loses NMe₂ as HNMe₂", "what_changes": "the surface", "here": "hydroxylated monoclinic ZrO₂(-111), with 4.5 bridging OH per nm²"}, {"series": "on hydroxylated monoclinic ZrO₂(-111), with 4.5 bridging OH per nm²: M(NMe₂)₄ binds at O–H and loses NMe₂ as HNMe₂", "what_changes": "the central atom M", "here": "Hf"}, {"series": "on hydroxylated monoclinic ZrO₂(-111), with 4.5 bridging OH per nm²: HfL₄ binds at O–H and loses L as HL", "what_changes": "the ligand L", "here": "NMe₂"}], "method": {"slab": "The slab was cut from the bulk crystal, with 3 trilayers, of which the lowest is held. Water was split on it, at places that were sought with the learned potential PET-MAD and ranked in r²SCAN+rVV10. Its back has the same ending, which is held too. The cell has r²SCAN+rVV10's own lattice constants. Every OH bridges two Zr, whereas half of those on the like face of HfO₂ are terminal, so the two differ in their sites as well as their cation. For this record DFT relaxed all but the 45 held atoms of the slab's 126 (Zr₃₆H₁₂O₇₈), in a periodic cell of 11.97 by 12.18 Å at 114° (1.33 nm²) that is 27.5 Å high.", "dft": "Plane-wave PAW DFT in our DFT code, with a cutoff of 540 eV (around which the plane waves fade out), the Γ point alone, Gaussian smearing of 0.01 eV and a dipole correction. Each gas is one molecule in a box, at the same cutoff. Structures were converged on r²SCAN+rVV10's own forces, to 0.03 eV/Å unless a doubt says otherwise, by our optimiser, in which a learned potential only chooses the next point. Each energy is then a single point with a search for lower electronic states, magnetic ones included. The values in HSE06-D3(BJ), rev-vdW-DF2, RPBE and ωB97M-V are such single points on r²SCAN+rVV10's structures, and not those methods' own minima or saddles. RPBE has no dispersion term, so can put a state that dispersion binds, as it does a large adsorbed molecule, far too high.", "search": "Paths were searched with the potential PET-MAD (PET-MAD-S 1.6, learned from r²SCAN without spin), with D3(BJ) added. From 22 choices of reacting atoms it relaxed 313 poses with the bonds half made, tried to climb from 34 of them to saddles, and drove the bonds from 20 other starts, and found 41 paths, repeats included. The choices were of these sorts: at an OH bonded to two Zr, with that group's own hydrogen; at an O atom bonded to three Zr, with the proton of a neighbour, an OH bonded to two Zr; at an OH bonded to two Zr, with that group's own hydrogen, from a start that also touches an O atom bonded to three Zr. A second learned potential made 187 further searches for saddles and relaxed 200 poses of the adsorbed gas. 5 of the lowest paths were then tried in DFT. The record gives one that runs downhill from the gas if there is one, and otherwise the lowest, preferring those without side reactions. Each saddle has a negative curvature in DFT, and was followed down on both sides. A lower path, or another reaction altogether, may exist. Any barrier between the gas and the path's start wasn't searched for in DFT.", "zero_point_terms": "They are harmonic, from the vibrations of 20 atoms at and around the reacting bonds, with all the others held. Each is for r²SCAN+rVV10's own states, and needn't suit a method whose value is between others. None is given for a value whose free molecule isn't wholly among those atoms.", "warnings": "The optimiser's points go through the program's interface for dynamics, which can warn of a trajectory's energy whenever the search jumps to an unrelated structure. A real change of electronic state at a given structure shows against its single point, and is then listed as a doubt."}, "known_errors": ["This sort of step missed our check against measurements. Against 4 measured apparent activation energies, of silanes with silica's OH and of water with Al–CH₃, with zero-point terms added, r²SCAN+rVV10 was off by 0.27 eV on average (31% of their mean size), and too low in 2. On the same structures the error was 0.26 eV (30%) in HSE06-D3(BJ), 0.28 eV (33%) in rev-vdW-DF2, 0.48 eV (56%) in RPBE. Of 5 differences over 0.3 eV between those cases, r²SCAN+rVV10 had the right sign in 3, and was off by 0.45 eV (55%) on average. One reference was measured in supercritical CO₂, and one is our slope through two measured rates. No barrier of a metal precursor, or on a nitride, was checked. As a rough test of energies, one molecule's ligand exchanges in r²SCAN+rVV10 released this share of a whole cycle's measured heat, which includes the film's condensation: 72% for Al₂O₃.", "In 97 random steps of this kind, searched with one potential, a second search with twice the tries found a path more than 0.1 eV lower, or one with no barrier, in 16, where barriers averaged 0.9 eV. Three slower ones hadn't ended, and neither search can find a mechanism that wasn't among its routes.", "On our structures, mostly of non-metals, VASP's single points repeated 133 of r²SCAN+rVV10's barriers to 0.008 eV on average (1% of their mean size), and 159 reaction energies to 0.012 eV (1%). A finer k-mesh moved such values by under 0.01 eV on average (under 1%), and by 0.17 eV at most.", "Energies are electronic ones, extrapolated to no smearing, with no zero-point, thermal or entropy terms and no spin–orbit coupling. They hold for this slab and coverage, and the slab's size wasn't varied for this case."], "reacting_bonds": {"site_and_mechanism": "at an O atom bonded to three Zr, with the proton of a neighbour, an OH bonded to two Zr", "bonds_to_form": ["H121–N129", "Hf127–O110"], "bonds_to_break": ["O115–H121"], "bonds_free_to_break_or_stay": ["Hf127–N129"]}, "outcome": "One saddle was found on the path. The path's largest rise is from the path's end to the products apart.", "values": [{"quantity": "barrier", "definition": "The energy of the saddle less that of the adsorbed complex. The path itself starts 0.27 eV above the latter, and no barrier between those two was calculated.", "eV": {"r²SCAN+rVV10": 0.35, "HSE06-D3(BJ)": 0.23, "rev-vdW-DF2": 0.27, "RPBE": 0.27, "ωB97M-V": 0.41}, "agreement": "The slab's 4 methods with dispersion span 0.18 eV, or 51% of r²SCAN+rVV10's value.", "zero_point_term_to_add_eV": {"r²SCAN+rVV10": -0.13}}, {"quantity": "saddle's energy from the gas", "definition": "The energy of the saddle less that of the reactants apart. It's negative where the saddle lies below the gas's level.", "eV": {"r²SCAN+rVV10": -2.64, "HSE06-D3(BJ)": -2.95, "rev-vdW-DF2": -2.08, "RPBE": 1.09, "ωB97M-V": -2.85}, "agreement": "The slab's 4 methods with dispersion agree on the sign, and span 0.87 eV, or 33% of r²SCAN+rVV10's value. RPBE, without dispersion, has the opposite sign to r²SCAN+rVV10."}, {"quantity": "reverse barrier", "definition": "The energy of the saddle less that of the path's end.", "eV": {"r²SCAN+rVV10": 0.72, "HSE06-D3(BJ)": 0.76, "rev-vdW-DF2": 0.71, "RPBE": 0.72, "ωB97M-V": 0.84}, "agreement": "The slab's 4 methods with dispersion span 0.13 eV, or 18% of r²SCAN+rVV10's value.", "zero_point_term_to_add_eV": {"r²SCAN+rVV10": -0.16}}, {"quantity": "largest rise", "definition": "Each method's own largest rise from one state to a later one, between the reactants and the products, among the states that it calculated. In r²SCAN+rVV10 it's from the path's end to the products apart.", "eV": {"r²SCAN+rVV10": 0.61, "HSE06-D3(BJ)": 0.55, "rev-vdW-DF2": 0.47, "RPBE": 1.09, "ωB97M-V": 0.68}, "agreement": "The slab's 4 methods with dispersion span 0.21 eV, or 34% of r²SCAN+rVV10's value.", "zero_point_term_to_add_eV": {"r²SCAN+rVV10": -0.09}}, {"quantity": "adsorption energy", "definition": "The energy of the adsorbed complex less that of the reactants apart. It's negative where the gas binds. The value includes a change of the surface's own, in which Zr105–O118 parted. Only places near the reacting sites were searched.", "eV": {"r²SCAN+rVV10": -2.99, "HSE06-D3(BJ)": -3.18, "rev-vdW-DF2": -2.35, "RPBE": 0.82, "ωB97M-V": -3.26}, "agreement": "The slab's 4 methods with dispersion agree on the sign, and span 0.91 eV, or 30% of r²SCAN+rVV10's value. RPBE, without dispersion, has the opposite sign to r²SCAN+rVV10."}, {"quantity": "reaction energy", "definition": "The energy of the products apart less that of the reactants apart. It's negative where the step releases energy. The surface after was relaxed from this path's end, and may not be in its lowest form.", "eV": {"r²SCAN+rVV10": -2.75, "HSE06-D3(BJ)": -3.16, "rev-vdW-DF2": -2.32, "RPBE": -0.33, "ωB97M-V": -3.01}, "agreement": "The slab's 4 methods with dispersion agree on the sign, and span 0.84 eV, or 31% of r²SCAN+rVV10's value. RPBE, without dispersion, has the same sign as r²SCAN+rVV10."}, {"quantity": "reaction energy to the lowest product found", "definition": "The same equation's energy, to the lowest product of a separate search over sites and conformers, which a learned potential proposed and DFT relaxed. No path to that product was calculated. This case's series take this value. Its route or site, before it relaxed: at an OH bonded to two Zr, with that group's own hydrogen, from a start that also touches an O atom bonded to three Zr. In it O107 is bonded to Hf127, Zr103, Zr100 and Zr97; O119 is bonded to Hf127 and Zr97; Hf127 is bonded to O119, N129, N156, O107, N147 and C157.", "eV": {"r²SCAN+rVV10": -3.19, "HSE06-D3(BJ)": -3.5, "rev-vdW-DF2": -2.72, "RPBE": -0.85, "ωB97M-V": -3.37}, "agreement": "The slab's 4 methods with dispersion agree on the sign, and span 0.78 eV, or 24% of r²SCAN+rVV10's value. RPBE, without dispersion, has the same sign as r²SCAN+rVV10."}, {"quantity": "reaction energy before anything leaves", "definition": "The energy of the path's end less that of the reactants apart.", "eV": {"r²SCAN+rVV10": -3.36, "HSE06-D3(BJ)": -3.71, "rev-vdW-DF2": -2.79, "RPBE": 0.37, "ωB97M-V": -3.69}, "agreement": "The slab's 4 methods with dispersion agree on the sign, and span 0.92 eV, or 27% of r²SCAN+rVV10's value. RPBE, without dispersion, has the opposite sign to r²SCAN+rVV10."}, {"quantity": "desorption energy of what leaves", "definition": "The energy of the products apart less that of the path's end. It includes the surface's relaxation afterwards, and no barrier to it was searched for.", "eV": {"r²SCAN+rVV10": 0.61, "HSE06-D3(BJ)": 0.55, "rev-vdW-DF2": 0.47, "RPBE": -0.7, "ωB97M-V": 0.68}, "agreement": "The slab's 4 methods with dispersion agree on the sign, and span 0.21 eV, or 34% of r²SCAN+rVV10's value. RPBE, without dispersion, has the opposite sign to r²SCAN+rVV10.", "zero_point_term_to_add_eV": {"r²SCAN+rVV10": -0.09}}], "rate_constants": {"about": "log₁₀ of rates in s⁻¹ over one saddle at one site, by harmonic transition-state theory. Each takes its method's energies, and r²SCAN+rVV10's quantum vibrations of the atoms that the zero-point terms cover, with those under 50 cm⁻¹ raised to that. The spread is that of the methods with dispersion. It isn't the whole error, since tunnelling, other paths, anharmonic motion and the other atoms' entropy are left out. None is given where a barrier is too low for the theory, or from a molecule that the method binds by under 3kT. They haven't been checked against measurements, and aren't rates of growth or etching.", "tables": [{"of": "From the adsorbed complex over the saddle. The molecule can desorb instead, so this doesn't rank gases by how readily they react. Another stretch of the step rises by more than this barrier, so the whole step can be slower.", "rates": [{"celsius": 100, "log10_per_second": {"r²SCAN+rVV10": 9.9, "HSE06-D3(BJ)": 11.5, "rev-vdW-DF2": 11.0, "RPBE": null, "ωB97M-V": 9.1}, "spread_in_decades": 2.4}, {"celsius": 200, "log10_per_second": {"r²SCAN+rVV10": 10.6, "HSE06-D3(BJ)": 11.9, "rev-vdW-DF2": 11.4, "RPBE": null, "ωB97M-V": 10.0}, "spread_in_decades": 1.9}, {"celsius": 300, "log10_per_second": {"r²SCAN+rVV10": 11.0, "HSE06-D3(BJ)": 12.1, "rev-vdW-DF2": 11.7, "RPBE": null, "ωB97M-V": 10.5}, "spread_in_decades": 1.6}, {"celsius": 400, "log10_per_second": {"r²SCAN+rVV10": 11.3, "HSE06-D3(BJ)": 12.2, "rev-vdW-DF2": 11.9, "RPBE": null, "ωB97M-V": 10.9}, "spread_in_decades": 1.3}]}, {"of": "Backwards from the path's end over the saddle. The molecule can desorb instead, so this doesn't rank gases by how readily they react.", "rates": [{"celsius": 100, "log10_per_second": {"r²SCAN+rVV10": 4.7, "HSE06-D3(BJ)": 4.1, "rev-vdW-DF2": 4.8, "RPBE": null, "ωB97M-V": 3.2}, "spread_in_decades": 1.6}, {"celsius": 200, "log10_per_second": {"r²SCAN+rVV10": 6.3, "HSE06-D3(BJ)": 5.9, "rev-vdW-DF2": 6.4, "RPBE": null, "ωB97M-V": 5.1}, "spread_in_decades": 1.3}, {"celsius": 300, "log10_per_second": {"r²SCAN+rVV10": 7.4, "HSE06-D3(BJ)": 7.0, "rev-vdW-DF2": 7.5, "RPBE": null, "ωB97M-V": 6.4}, "spread_in_decades": 1.1}, {"celsius": 400, "log10_per_second": {"r²SCAN+rVV10": 8.1, "HSE06-D3(BJ)": 7.9, "rev-vdW-DF2": 8.2, "RPBE": null, "ωB97M-V": 7.3}, "spread_in_decades": 0.9}]}]}, "states": {"about": "All of these are r²SCAN+rVV10's, unless a key names another method. An atom's number is its place in the cell, and a bonded neighbour is any atom within about 1.3 times the sum of the covalent radii, which at a saddle can be a mere contact. Energies count from the surface before the step, with any arriving gas far away. An imaginary wavenumber is from DFT's curvature along a direction that the optimiser's model gave, so its size is a lower limit. Stiff vibrations are the harmonic ones above 1300 cm⁻¹, of the atoms around the reacting bonds alone. A slab's gap and edges are those of the whole thin slab at its k-points, surface states and underside included, so they aren't the material's own. Where a molecule has no bound empty level, its LUMO is a state of its box. The dipole is the whole cell's, and is positive where its positive end is on top.", "in_order": [{"state": "the surface before the step", "is": "a minimum", "lengths_Å": {"O115–H121": 0.96}, "stiff_vibrations_per_cm": [3806], "bonded_neighbours_Å": {"O110": "Zr97 2.08, Zr101 2.22, Zr105 2.27", "O115": "H121 0.96, Zr92 2.22, Zr105 2.22", "H121": "O115 0.96"}, "bader_charges_e": {"O110": -1.35, "O115": -1.28, "H121": 0.57}, "gap_eV": {"r²SCAN+rVV10": 4.43, "HSE06-D3(BJ)": 5.56}, "band_edges_from_the_vacuum_eV": {"r²SCAN+rVV10": {"highest_filled": -6.52, "lowest_empty": -2.09}, "HSE06-D3(BJ)": {"highest_filled": -7.22, "lowest_empty": -1.67}}, "dipole_e_Å": 0.0}, {"state": "the arriving gas", "is": "a molecule of HfC₈H₂₄N₄", "lengths_Å": {"Hf127–N129": 2.03}, "bonded_neighbours_Å": {"Hf127": "N129 2.03, N147 2.03, N156 2.04, N138 2.04", "N129": "C130 1.44, C128 1.45, Hf127 2.03"}, "bader_charges_e": {"Hf127": 2.4, "N129": -1.27}, "homo_lumo_gap_eV": {"r²SCAN+rVV10": 4.44, "HSE06-D3(BJ)": 4.79}}, {"state": "the adsorbed complex", "is": "a minimum off the path, the lowest that was found with the gas whole, which may lie at another site", "energy_eV": -2.99, "lengths_Å": {"Hf127–N129": 2.24, "Hf127–O118": 2.16, "Hf127–O108": 2.22}, "bonded_neighbours_Å": {"O108": "Zr102 2.20, Zr105 2.29, Zr98 2.30, Hf127 2.22", "O118": "H126 0.96, Hf127 2.16, Zr98 2.17", "Hf127": "N147 2.06, N138 2.17, N129 2.24, N156 2.32, O118 2.16, O108 2.22, C148 2.75", "N129": "C128 1.46, C130 1.47, Hf127 2.24, Zr102 2.42"}, "bader_charges_e": {"O108": -1.38, "O118": -1.28, "Hf127": 2.54, "N129": -1.26, "sum over the atoms from the gas": 0.07}, "gap_eV": {"r²SCAN+rVV10": 2.73, "HSE06-D3(BJ)": 3.69}, "dipole_e_Å": 0.2, "other_bonds_since_the_reactants": "Zr102–N129, Zr105–N156, O108–Hf127 and O118–Hf127 formed, and Zr105–O118 parted"}, {"state": "the path's start", "is": "a minimum", "energy_eV": -2.72, "lengths_Å": {"H121–N129": 1.79, "Hf127–O110": 2.32, "O115–H121": 1.0, "Hf127–N129": 2.17}, "other_bonds_since_the_reactants": "Zr101–N156, Zr105–N138 and O119–Hf127 formed, and Zr103–O119 and Zr105–O118 parted"}, {"state": "the saddle", "is": "a saddle", "energy_eV": -2.64, "lengths_Å": {"H121–N129": 1.4, "Hf127–O110": 2.27, "O115–H121": 1.16, "Hf127–N129": 2.27}, "angles_deg": {"O115–H121–N129": 170, "Hf127–N129–H121": 83, "N129–Hf127–O110": 104}, "imaginary_wavenumber_per_cm": 703, "bonded_neighbours_Å": {"O110": "Zr97 2.16, Zr105 2.22, Zr101 2.29, Hf127 2.27", "O115": "H121 1.16, Zr92 2.03, Zr105 2.23", "H121": "O115 1.16", "Hf127": "N147 2.05, N138 2.25, N129 2.27, N156 2.27, O119 2.12, O110 2.27", "N129": "C130 1.46, C128 1.47, Hf127 2.27"}, "bader_charges_e": {"O110": -1.37, "O115": -1.31, "H121": 0.56, "Hf127": 2.6, "N129": -1.21}, "gap_eV": {"r²SCAN+rVV10": 2.79, "HSE06-D3(BJ)": 3.75}, "dipole_e_Å": 0.14, "other_bonds_since_the_reactants": "Zr101–N156, Zr105–N138 and O119–Hf127 formed, and Zr103–O119 and Zr105–O118 parted"}, {"state": "the path's end", "is": "a minimum", "energy_eV": -3.36, "lengths_Å": {"H121–N129": 1.02, "Hf127–O110": 2.32, "O115–H121": 2.24, "Hf127–N129": 2.57}, "bonded_neighbours_Å": {"O110": "Zr97 2.14, Zr105 2.22, Zr101 2.23, Hf127 2.32", "O115": "Zr92 2.07, Zr105 2.25, Hf127 2.20", "H121": "N129 1.02", "Hf127": "N147 2.08, N138 2.29, N156 2.39, N129 2.57, O119 2.08, O115 2.20, O110 2.32", "N129": "H121 1.02, C128 1.47, C130 1.47, Hf127 2.57"}, "bader_charges_e": {"O110": -1.35, "O115": -1.32, "H121": 0.43, "Hf127": 2.61, "N129": -1.1}, "gap_eV": {"r²SCAN+rVV10": 2.67, "HSE06-D3(BJ)": 3.64}, "dipole_e_Å": 0.13, "other_bonds_since_the_reactants": "Zr101–N156, Zr105–N138, O115–Hf127 and O119–Hf127 formed, and Zr103–O119 and Zr105–O118 parted"}, {"state": "the surface after the step", "is": "a minimum", "lengths_Å": {"Hf127–O110": 2.21}, "bonded_neighbours_Å": {"O110": "Zr97 2.15, Zr101 2.19, Zr105 2.30, Hf127 2.21", "O115": "Zr92 2.07, Zr105 2.24, Hf127 2.15", "Hf127": "N147 2.03, N138 2.24, N156 2.26, O119 2.08, O115 2.15, O110 2.21"}, "bader_charges_e": {"O110": -1.36, "O115": -1.32, "Hf127": 2.6}, "gap_eV": {"r²SCAN+rVV10": 2.99, "HSE06-D3(BJ)": 3.96}, "band_edges_from_the_vacuum_eV": {"r²SCAN+rVV10": {"highest_filled": -4.99, "lowest_empty": -2.0}, "HSE06-D3(BJ)": {"highest_filled": -5.59, "lowest_empty": -1.63}}, "dipole_e_Å": 0.08, "other_bonds_since_the_reactants": "Zr101–N156, Zr105–N138, O115–Hf127 and O119–Hf127 formed, and Zr103–O119 and Zr105–O118 parted"}, {"state": "the leaving gas", "is": "a molecule of C₂H₇N", "lengths_Å": {"H121–N129": 1.01}, "bonded_neighbours_Å": {"H121": "N129 1.01", "N129": "H121 1.01, C130 1.45, C128 1.45"}, "bader_charges_e": {"H121": 0.34, "N129": -1.03}, "homo_lumo_gap_eV": {"r²SCAN+rVV10": 5.14, "HSE06-D3(BJ)": 5.59}}]}, "structures": {"about": "Positions in Å of the reacting groups and the atoms that hold them, with the vacuum along +z. The slab is periodic in its plane, so two bonded atoms may be printed a cell apart. The minima and saddles are r²SCAN+rVV10's.", "the path's start": "Zr92 7.20 -1.92 13.99; Zr97 7.74 2.08 14.35; Zr101 4.55 3.32 14.59; Zr105 4.37 -0.22 14.80; O110 5.80 1.44 15.04; O115 6.22 -1.19 15.65; O119 7.62 2.35 16.54; H121 6.68 -0.86 16.48; Hf127 5.87 1.45 17.36; C128 7.14 -0.82 19.15; N129 7.34 -0.04 17.93; C130 8.77 -0.09 17.66; H131 7.26 -1.90 18.98; H132 7.87 -0.54 19.92; H133 6.15 -0.65 19.57; H134 9.15 -1.12 17.64; H135 9.35 0.43 18.45; H136 9.02 0.37 16.71; C137 4.37 -1.41 17.81; N138 4.23 -0.10 17.16; C139 2.90 0.39 17.60; H140 3.57 -2.08 17.49; H141 5.31 -1.89 17.56; H142 4.30 -1.31 18.90; H143 2.75 1.43 17.36; H144 2.79 0.25 18.68; H145 2.09 -0.18 17.13; C146 4.54 2.21 20.18; N147 5.69 1.91 19.35; C148 6.90 2.18 20.10; H149 3.60 1.99 19.66; H150 4.51 3.27 20.49; H151 4.56 1.61 21.10; H152 7.79 1.94 19.52; H153 6.96 3.24 20.39; H154 6.94 1.59 21.03; C155 5.61 4.47 17.52; N156 4.77 3.43 16.91; C157 3.40 3.76 17.33; H158 6.64 4.40 17.18; H159 5.24 5.46 17.26; H160 5.59 4.38 18.62; H161 2.67 3.14 16.81; H162 3.25 3.63 18.40; H163 3.19 4.82 17.11", "the saddle": "Zr92 7.18 -1.90 14.03; Zr97 7.74 2.08 14.34; Zr101 4.54 3.32 14.58; Zr105 4.39 -0.24 14.79; O110 5.79 1.46 15.02; O115 6.24 -1.13 15.66; O119 7.63 2.29 16.55; H121 6.76 -0.82 16.65; Hf127 5.84 1.43 17.29; C128 7.10 -0.99 19.02; N129 7.31 -0.23 17.79; C130 8.76 -0.18 17.59; H131 7.24 -2.07 18.86; H132 7.83 -0.69 19.78; H133 6.11 -0.82 19.43; H134 9.20 -1.18 17.61; H135 9.25 0.41 18.38; H136 9.01 0.29 16.64; C137 4.33 -1.45 17.77; N138 4.22 -0.11 17.17; C139 2.91 0.39 17.63; H140 3.50 -2.09 17.44; H141 5.24 -1.95 17.48; H142 4.27 -1.39 18.86; H143 2.77 1.44 17.40; H144 2.80 0.24 18.71; H145 2.07 -0.15 17.16; C146 4.67 2.16 20.18; N147 5.78 1.85 19.30; C148 7.03 2.07 20.00; H149 3.72 1.98 19.69; H150 4.69 3.21 20.51; H151 4.71 1.54 21.09; H152 7.89 1.83 19.37; H153 7.13 3.13 20.32; H154 7.10 1.46 20.91; C155 5.63 4.44 17.52; N156 4.77 3.40 16.92; C157 3.41 3.75 17.35; H158 6.66 4.35 17.17; H159 5.27 5.43 17.25; H160 5.62 4.35 18.62; H161 2.67 3.14 16.84; H162 3.26 3.62 18.43; H163 3.21 4.81 17.13", "the path's end": "Zr92 7.12 -1.85 14.12; Zr97 7.74 2.08 14.25; Zr101 4.57 3.28 14.61; Zr105 4.31 -0.23 14.74; O110 5.79 1.42 14.81; O115 6.23 -0.88 15.72; O119 7.74 2.02 16.42; H121 8.20 -1.01 16.77; Hf127 6.11 0.89 17.04; C128 7.80 -1.54 18.66; N129 8.16 -0.53 17.67; C130 9.54 -0.09 17.93; H131 8.55 -2.34 18.71; H132 7.71 -1.08 19.64; H133 6.83 -1.98 18.41; H134 10.24 -0.94 17.92; H135 9.61 0.40 18.91; H136 9.89 0.62 17.17; C137 4.34 -1.49 17.71; N138 4.08 -0.19 17.07; C139 2.75 0.23 17.53; H140 3.47 -2.15 17.60; H141 5.18 -1.99 17.25; H142 4.51 -1.39 18.79; H143 2.39 1.10 17.00; H144 2.72 0.45 18.60; H145 2.02 -0.58 17.36; C146 5.12 0.88 20.13; N147 6.11 1.10 19.10; C148 7.28 1.70 19.72; H149 4.20 0.47 19.72; H150 4.87 1.81 20.66; H151 5.48 0.17 20.90; H152 8.01 2.01 18.98; H153 7.01 2.59 20.29; H154 7.77 1.01 20.42; C155 5.97 4.04 17.49; N156 5.07 3.03 16.90; C157 3.80 3.26 17.60; H158 6.95 4.04 17.01; H159 5.55 5.04 17.37; H160 6.11 3.85 18.56; H161 2.97 2.76 17.10; H162 3.83 2.90 18.64; H163 3.57 4.33 17.63"}, "run_times": ["search for the step's paths with the learned potential PET-MAD and D3(BJ) (163 atoms): 9,212 s on 16 vCPUs (AMD EPYC).", "first guesses at the step's saddles with the learned potential PET-MAD and D3(BJ) (163 atoms): 799 s on 16 vCPUs (AMD EPYC).", "searches for saddles and their ends with a learned potential, and not DFT, 3 runs (163 atoms): 41 to 347 s each on one shared H100.", "turning groups about their bonds, with no energies: 3 s on 4 vCPUs (AMD EPYC).", "relaxations with a learned potential, and not DFT, 2 runs (153 to 163 atoms): 64 to 65 s each on one shared H100.", "checks of the proposed structures with the learned potential PET-MAD and D3(BJ), 2 runs (163 atoms): 61 to 1,912 s each on 8 vCPUs (AMD EPYC, Intel Xeon).", "r²SCAN+rVV10 relaxation in our DFT code, with the learned potential PET-MAD choosing the steps, 8 runs (126 to 163 atoms): 38 to 201 s each on 16 vCPUs (AMD EPYC).", "r²SCAN+rVV10 single point in our DFT code, with a search for lower electronic states, 11 runs (126 to 163 atoms): 76 to 235 s each on 16 vCPUs (AMD EPYC, Intel Xeon).", "r²SCAN+rVV10 relaxation of a molecule in our DFT code, with the learned potential PET-MAD choosing the steps (37 atoms): 97 s on 16 vCPUs (AMD EPYC).", "r²SCAN+rVV10 single point of a molecule in our DFT code, with a search for lower electronic states (37 atoms): 53 s on 16 vCPUs (AMD EPYC).", "r²SCAN+rVV10 search for saddles and their ends in our DFT code, with the learned potential PET-MAD choosing the steps (163 atoms): 1,414 s on 16 vCPUs (AMD EPYC).", "search for the lowest product with the learned potential PET-MAD and D3(BJ) (163 atoms): 685 s on 16 vCPUs (Intel Xeon).", "r²SCAN+rVV10 relaxation of a molecule in our DFT code, with the learned potential PET-MAD choosing the steps, 2 runs (10 atoms): 26 to 43 s each on 8 vCPUs (AMD EPYC).", "r²SCAN+rVV10 single point of a molecule in our DFT code, with a search for lower electronic states, 2 runs (10 atoms): 18 to 25 s each on 8 vCPUs (AMD EPYC).", "rev-vdW-DF2 single point in our DFT code, with a search for lower electronic states, 2 runs (126 to 153 atoms): 55 to 89 s each on 16 vCPUs (AMD EPYC).", "RPBE single point in our DFT code, with a search for lower electronic states, 2 runs (126 to 153 atoms): 30 to 60 s each on 16 vCPUs (AMD EPYC).", "HSE06-D3(BJ) single point in our DFT code, with a search for lower electronic states, 2 runs (126 to 153 atoms): 21 to 22 s each on one H200.", "ωB97M-V single point in our DFT code, with a search for lower electronic states, 2 runs (126 to 153 atoms): 39 to 45 s each on one H200.", "rev-vdW-DF2 single point of a molecule in our DFT code, with a search for lower electronic states (37 atoms): 39 s on 16 vCPUs (AMD EPYC).", "RPBE single point of a molecule in our DFT code, with a search for lower electronic states (37 atoms): 22 s on 16 vCPUs (AMD EPYC).", "HSE06-D3(BJ) single point of a molecule in our DFT code, with a search for lower electronic states (37 atoms): 14 s on one H200.", "ωB97M-V single point of a molecule in our DFT code, with a search for lower electronic states (37 atoms): 29 s on one H200.", "rev-vdW-DF2 single point of a molecule in our DFT code, with a search for lower electronic states (10 atoms): 33 s on 8 vCPUs (AMD EPYC).", "RPBE single point of a molecule in our DFT code, with a search for lower electronic states (10 atoms): 9 s on 8 vCPUs (AMD EPYC).", "HSE06-D3(BJ) single point of a molecule in our DFT code, with a search for lower electronic states (10 atoms): 18 s on 8 vCPUs (AMD EPYC).", "ωB97M-V single point of a molecule in our DFT code, with a search for lower electronic states (10 atoms): 49 s on 8 vCPUs (AMD EPYC).", "rev-vdW-DF2 single points on 4 structures in our DFT code, with a search for lower electronic states (163 atoms): 345 s on 16 vCPUs (AMD EPYC).", "RPBE single points on 4 structures in our DFT code, with a search for lower electronic states (163 atoms): 263 s on 16 vCPUs (Intel Xeon).", "HSE06-D3(BJ) single points on 4 structures in our DFT code, with a search for lower electronic states (163 atoms): 88 s on one H200.", "ωB97M-V single points on 4 structures in our DFT code, with a search for lower electronic states (163 atoms): 176 s on one H200.", "r²SCAN+rVV10 force constants by finite differences in our DFT code, 6 runs (37 to 163 atoms): 362 to 2,010 s each on 16 vCPUs (AMD EPYC).", "r²SCAN+rVV10 force constants by finite differences in our DFT code (10 atoms): 338 s on 8 vCPUs (AMD EPYC)."]}